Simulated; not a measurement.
{"formula": "ScVPt2Sn2", "space_group": "Pmn2_1", "property": "surface energy and band edges", "of": {"face": "(0 1 1)", "terminations": ["Sn, with ScPtSn at 1.22 Å beneath it as cut", "Sc, with Pt at 0.09 Å beneath it as cut"]}, "method": {"name": "r²SCAN on a slab, with HSE06 for the band edges that are marked so", "program": "dft", "known_error": "Magnets with a gap are untested, and on ten faces of other crystals ionisation energies were on average 0.8 eV too low in r²SCAN and 0.4 eV off in HSE06, and up to 1.7 and 1.1 too low."}, "notes": ["The slab was started in the crystal's magnetic order, and no other was tried at the face.", "The band edges given are the crystal's own.", "The surface stress is rough: in our test on one face of a metal, it went from 0.8 to 1.9 N/m with the mesh and the thickness.", "The moments are sizes, for each element's outermost atoms, however deep those lie. Each is within a sphere whose radius is about 0.4 of its atom's shortest bond, so a change in that bond at the face changes the value by that alone.", "The slab's two sides differ, so its energy and stress are their means, and any pair of numbers is in the order of the terminations.", "The slab's atoms weren't shaken in DFT, so any distortion that orders the orbitals at the face may have been missed. In our tests with a U on six faces whose ions have a choice of orbitals, shaking lowered two surface energies, by 12 and 23%.", "The slab is bare and stoichiometric. A learned potential (PET-OMat) chose its cut and starting positions, from which r²SCAN relaxed it, with its middle held. A reconstruction may have been missed.", "The values leave out spin–orbit coupling.", "The remaining notes are on the crystal's structure and ground state.", "In an intermetallic compound, boride, carbide or silicide of a transition metal, the gap in r²SCAN can be too wide as well as too narrow.", "r²SCAN can choose the wrong magnetic order, or give one to a crystal that really has none."], "caution": "Some of these results are doubtful; see the notes after them.", "values": {"mean_surface_energy_J_per_m2": 1.56, "ionisation_energy_eV": [4.16, 3.66], "electron_affinity_eV": [3.8, 3.3], "ionisation_energy_hse06_eV": [4.01, 3.43], "electron_affinity_hse06_eV": [3.82, 3.24], "work_function_eV": [4.05, 3.55], "mean_tensile_surface_stress_averaged_over_directions_N_per_m": -0.1, "outer_atoms_move_out_from_slab_middle_A": [{"Sn": -0.23}, {"Sc": -0.05}], "moment_within_spheres_of_topmost_atoms_μB": [{"V": 1.68}, {"V": 2.19}], "their_moment_within_spheres_in_the_crystal_μB": [{"V": 1.45}, {"V": 1.45}]}, "structure": {"cell": {"a": 4.424, "b": 8.802, "c": 6.247}, "sites": [["Sc", "2a", 0, 0.1239, 0], ["V", "2a", 0, 0.625, 0.0097], ["Pt", "2a", 0, 0.3842, 0.2646], ["Pt", "2a", 0, 0.8624, 0.2436], ["Sn", "2a", 0, 0.1262, 0.4949], ["Sn", "2a", 0, 0.624, 0.5198]], "relaxed_in": "r²SCAN", "starting_structure": "a calculated one from the Open Quantum Materials Database", "slab": {"atoms": 96, "thickness_A": 20.4, "surface_cell": {"a": 8.85, "b": 11.67, "gamma": 112.3}}}, "ground_state": {"method": "r²SCAN", "program": "dft", "energy_above_hull_meV_per_atom": 0, "magnetic_order": "antiferromagnetic"}, "notes_on_the_results": {"notes": ["The slab has next to no gap. That may be because its faces have states of their own or charge passes between them, but also because its d or f electrons have filled other orbitals than in the crystal, so all its values are doubtful.", "HSE06 was run on a mesh that is coarse for a slab with no gap, so its band edges are less sure.", "The cut breaks 8.4 Pt–Sn (2.65 to 2.80 Å), 8.4 Sc–Sn (3.09 to 3.16 Å), 8.4 V–Sn (3.10 to 3.19 Å), 6.3 Sc–Pt (2.73 to 2.83 Å) and 2.1 V–Pt (2.65 Å) bonds per nm², for the two new faces together.", "Another cut of this face gives 1.62 J/m², as the mean of its two sides.", "The remaining notes are on the crystal's structure and ground state.", "In its magnetic order, a distortion shifts atoms by up to 0.01 Å, which is averaged out in the structure that is given.", "The ground state's band edges weren't searched for again with spin–orbit coupling, so its gap with that may be too wide."]}, "run_times": {"this_property": ["The learned potential PET-OMat, first guess at the structure, which DFT may not use (24 atoms): 8 s on 4 vCPUs (AMD EPYC).", "The learned potential PET-OMat, screening and relaxations of candidate slabs, 5 runs: from 95 s (at most 96 atoms, 1 face) to 3.7 min (at most 96 atoms, 12 faces) on 16 vCPUs, summing to 11 min.", "r²SCAN relaxation in a fixed cell, 10 runs (spin-polarised, cell with vacuum): from 79 s (48 atoms, 9 k-points, 5 steps) to 24 min (96 atoms, 6 k-points, 5 steps) on 16 vCPUs, summing to 68 min.", "r²SCAN relaxation in a fixed cell, 7 runs (spin-polarised, cell with vacuum): from 9.2 min (72 atoms, 20 k-points, 4 steps) to 30 min (144 atoms, 15 k-points, 6 steps) on 32 vCPUs (Intel Xeon), summing to 1.8 h.", "r²SCAN single point, 25 runs (spin-polarised): from 40 s (48 atoms, 9 k-points, cell with vacuum) to 22 min (72 atoms, 35 k-points, cell with vacuum) on 16 vCPUs (Intel Xeon), summing to 2.9 h.", "r²SCAN single point, 8 runs (spin-polarised, cell with vacuum): from 12 min (144 atoms, 8 k-points) to 27 min (144 atoms, 28 k-points) on 32 vCPUs (Intel Xeon), summing to 2.6 h.", "HSE06 single point with band energies (24 atoms, 20 k-points, bands at 3 k-points, spin-polarised): 2.9 min on 32 vCPUs (Intel Xeon).", "HSE06 single point (24 atoms, 20 k-points, spin-polarised): 39 min on 16 vCPUs (AMD EPYC).", "r²SCAN single point with band energies, 3 runs (spin-polarised): from 38 s (24 atoms, 20 k-points, bands at 1 k-point) to 10 min (72 atoms, 16 k-points, bands at 20 k-points, cell with vacuum) on 16 vCPUs (Intel Xeon), summing to 12 min.", "r²SCAN single point with band energies (96 atoms, 35 k-points, bands at 17 k-points, spin-polarised, cell with vacuum): 18 min on 32 vCPUs (Intel Xeon).", "HSE06 single point, 5 runs (spin-polarised, cell with vacuum): from 10 min (48 atoms, 9 k-points) to 28 min (72 atoms, 6 k-points) on 32 vCPUs (Intel Xeon), summing to 1.7 h.", "Together these used 287 vCPU-hours.", "These runs were for 6 cuts of its faces together."]}}